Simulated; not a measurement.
{"formula": "KIO4", "space_group": "I4_1/a", "property": "relaxed structure and formation energy", "method": {"name": "r²SCAN", "program": "our DFT code", "known_error": "On oxides and halides in our tests, it missed measured formation enthalpies by 0.07 eV per atom and volumes by 1% on average. Its competing phases and elements may have used one too. Put on one zero, their energies agreed within 0.13 meV per atom in nine of ten, but about one magnetic run in fifty ended in another state."}, "notes": ["A learned potential took the relaxation's first steps, and DFT finished it. No distortion of lower symmetry was looked for, except any that an order of spins or orbitals brings, so the crystal may be unstable against one.", "The values with spin–orbit coupling rest on a further run, with no atom moved. All the others leave it out. In our tests on six compounds, our DFT code and VASP differed by 0.01 eV per atom on average in the coupling's effect on the formation energy.", "The hull is built from a list of measured and predicted phases of these elements, in the same method. Most of those were relaxed by a learned potential and then loosely by DFT, which in a few left the potential's cell as it was.", "The formation energy is relative to bcc K, solid I₂ and O₂ molecules.", "The gap in r²SCAN is typically 20 to 30% too narrow, by our tests."], "values": {"formation_energy_eV_per_atom": -0.755, "energy_above_hull_meV_per_atom": 78, "cohesive_energy_eV_per_atom": 3.0, "band_gap_eV": 3.14, "gap_is_direct": false, "least_direct_gap_eV": 3.15, "density_g_per_cm3": 3.71, "volume_Å3_per_atom": 17.17, "magnetic_order": "none", "formation_energy_with_spin_orbit_eV_per_atom": -0.742, "band_gap_with_spin_orbit_eV": 3.14, "least_direct_gap_with_spin_orbit_eV": 3.16, "dimensions_of_bonding": 3, "is_polar": false, "nearest_neighbours_Å": {"I–O": 1.78, "K–O": 2.78}, "neighbours": {"K": "8 O (4 at 2.78 and 4 at 2.84 Å) [KO₈ triangular dodecahedron]", "I": "4 O at 1.78 Å [IO₄ tetrahedron]", "O": "1 I at 1.78 Å and 2 K at 2.78 and 2.84 Å"}, "lowest_mixture_of_other_formulas": [{"formula": "KIO3", "space_group": "R3", "share_of_atoms": 0.833, "formation_energy_eV_per_atom": -0.994, "structure_is_from": "the Materials Project"}, {"formula": "O2", "space_group": "C2/m", "share_of_atoms": 0.167, "formation_energy_eV_per_atom": -0.028, "structure_is_from": "the Materials Project"}], "energy_above_that_mixture_meV_per_atom": 78}, "measured": ["The measured refractive index is 1.648, for light polarised along c, on a powder (Swanson et al., NBS Circular 539, 1957).", "The measured refractive index is 1.619, for light polarised in the basal plane, on a powder (Swanson et al., NBS Circular 539, 1957).", "Measured: density 3.618 g/cm³ (tetragonal, H0_4).", "Measured: density 3.618 g/cm³ (tetragonal, 288 K).", "Measured: formation enthalpy -467.2 kJ/mol (298 K).", "Measured: formation enthalpy -110.1 kcal/mol (single crystal, 298 K).", "Measured: volume 17.49 Å³/atom (diffraction)."], "structure": {"origin_choice": 2, "cell": {"a": 5.746, "c": 12.481}, "sites": [["K", "4a", 0, 0.25, 0.125], ["I", "4b", 0, 0.25, 0.625], ["O", "16f", 0.1334, 0.0314, 0.7046]], "relaxed_in": "r²SCAN", "before_relaxation": {"source": "a calculated one from the Materials Project", "space_group": "I4_1/a", "origin_choice": 2, "cell": {"a": 5.732, "c": 12.448}, "sites": [["K", "4a", 0, 0.25, 0.125], ["I", "4b", 0, 0.25, 0.625], ["O", "16f", 0.1337, 0.0309, 0.7048]]}}, "notes_on_the_results": {"notes": ["Another structure of this formula, one built by analogy with a form of CsIO₄, in space group Pnma, lies 31 meV per atom above the crystal.", "The relaxed crystal is itself among the listed phases, one from the Materials Project, and the Materials Project or the COD lists a sample in its space group.", "No moments survive from a start with parallel spins.", "The band gap is indirect, from a point near k = (0.14, 0.19, 0.07) to Γ. At their nearest, the two edges' k-points lie 0.26 Å⁻¹ apart. The least direct gap lies at Γ. Here k is in the reciprocal axes of the conventional cell."]}, "run_times": {"relaxation_and_ground_state": ["Our DFT code, r²SCAN single point, 3 runs (12 atoms): from 5 s (32 k-points) to 12 s (200 k-points) on 4 vCPUs (AMD EPYC), summing to 28 s.", "Our DFT code, r²SCAN relaxation (12 atoms, 4×4×4 k-mesh, 6 steps): 16 s on 4 vCPUs (AMD EPYC).", "Our DFT code, r²SCAN single point with band energies, 2 runs (12 atoms, 4×4×4 k-mesh): 8 s (bands at 13 k-points) and 11 s (bands at 63 k-points) on 4 vCPUs (AMD EPYC).", "Our DFT code, r²SCAN+SOC single point with band energies (12 atoms, 32 k-points, bands at 11 k-points): 10 s on 16 vCPUs (AMD EPYC).", "Together these used 6.9 vCPU-minutes."]}}